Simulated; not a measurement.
{"formula": "CaGe2", "space_group": "P6_3mc", "property": "surface energy and work function", "of": {"face": "(0 0 0 1)", "terminations": ["half a plane of Ca, with Ge at 2.11 Å beneath it as cut", "half a plane of Ca, with Ge at 1.91 Å beneath it as cut"]}, "method": {"name": "r²SCAN on a slab", "program": "dft", "known_error": "In our r²SCAN tests, work functions were 0.2 eV too low on average and up to 0.7 (37 faces of 16 crystals), and five elements' mean surface energies within 21% of measurement; compounds' are untested."}, "notes": ["The surface stress is rough: in our test on one face of a metal, it went from 0.8 to 1.9 N/m with the mesh and the thickness.", "The cut leaves half of one plane on each side, and a face that ends in a whole plane can have very different values.", "The cut breaks 25.3 Ca–Ge (2.99 to 3.17 Å) bonds per nm², for the two new faces together.", "The slab's two sides differ, so its energy and stress are their means, and any pair of numbers is in the order of the terminations.", "The slab is bare and stoichiometric. A learned potential (PET-OMat) chose its cut and starting positions, from which r²SCAN relaxed it, with its middle held. A reconstruction may have been missed, and no other thickness was tried."], "structure": {"cell": {"a": 4.001, "c": 10.151}, "sites": [["Ca", "2b", "1/3", "2/3", 0], ["Ge", "2a", 0, 0, 0.2077], ["Ge", "2b", "1/3", "2/3", 0.3123]], "relaxed_in": "r²SCAN", "starting_structure": "a calculated one from the Materials Project", "slab": {"atoms": 24, "thickness_A": 20.3, "surface_cell": {"a": 4.0, "b": 6.93, "gamma": 90.0}}}, "values": {"mean_surface_energy_J_per_m2": 1.03, "work_function_eV": [2.52, 2.29], "mean_tensile_surface_stress_averaged_over_directions_N_per_m": 0.2, "outer_atoms_move_out_from_slab_middle_A": [{"Ca": -0.24}, {"Ca": -0.41}]}, "ground_state": {"method": "r²SCAN", "program": "dft", "energy_above_hull_meV_per_atom": 0, "magnetic_order": "none"}, "notes_on_the_results": {"notes": ["Another cut of this face gives 1.21 J/m², as the mean of its two sides."]}, "run_times": {"this_property": ["The learned potential PET-OMat, first guess at the structure, which DFT may not use (6 atoms): 9 s on 4 vCPUs (AMD EPYC).", "The learned potential PET-OMat, screening and relaxations of candidate slabs, 3 runs (at most 112 atoms): from 24 s (1 face) to 3.1 min (12 faces) on 16 vCPUs, summing to 4.4 min.", "r²SCAN relaxation in a fixed cell, 5 runs (cell with vacuum): from 11 s (12 atoms, 81 k-points, 4 steps) to 3.4 min (60 atoms, 18 k-points, 7 steps) on 16 vCPUs (AMD EPYC), summing to 7.0 min.", "r²SCAN single point, 6 runs: from 25 s (12 atoms, 784 k-points) to 2.3 min (60 atoms, 42 k-points, cell with vacuum) on 16 vCPUs (AMD EPYC), summing to 7.5 min.", "r²SCAN single point, 4 runs: from 17 s (6 atoms, 1,372 k-points) to 90 s (6 atoms, 1,400 k-points) on 4 vCPUs (AMD EPYC), summing to 3.5 min.", "Together these used 5.3 vCPU-hours.", "These runs were for 5 cuts of its faces together."]}}